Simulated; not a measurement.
{"formula": "Sr2CoAsN", "space_group": "P4/mmm", "property": "relaxed structure and formation energy", "method": {"name": "r²SCAN", "program": "dft", "known_error": "On magnetic metals in our tests, it missed measured formation enthalpies by 0.08 eV per atom and volumes by 2% on average. Its competing phases and elements may have used any of our builds. Put on one zero, their energies agreed within 0.13 meV per atom in nine of ten, but about one magnetic run in fifty ended in another state."}, "notes": ["A learned potential took the relaxation's first steps, and DFT finished it. No distortion of lower symmetry was looked for, except any that an order of spins or orbitals brings, so the crystal may be unstable against one.", "The hull is built from a list of measured and predicted phases of these elements, in the same method. Most of those were relaxed by a learned potential and then loosely by DFT, which in a few left the potential's cell as it was.", "In our tests the cohesive energies of 22 transition metals missed by 0.4 eV per atom on average, and a compound carries its elements' errors in proportion.", "The states at the Fermi level are averaged over about 0.1 eV.", "Our list of phases has no other structure of this formula, so none was compared.", "r²SCAN can give a metal moments that are too large, or that the real one lacks, and can choose the wrong order.", "r²SCAN puts the magnetic metals Cr, Fe and Co too low in energy beside many of their compounds, so this crystal's energy above the hull may be too high."], "structure": {"cell": {"a": 5.475, "c": 3.56}, "sites": [["Sr", "2e", 0, 0.5, 0.5], ["Co", "1a", 0, 0, 0], ["As", "1c", 0.5, 0.5, 0], ["N", "1b", 0, 0, 0.5]], "relaxed_in": "r²SCAN", "before_relaxation": {"source": "a calculated one from the Alexandria database", "space_group": "P4/mmm", "cell": {"a": 5.531, "c": 3.506}, "sites": [["Sr", "2e", 0, 0.5, 0.5], ["Co", "1a", 0, 0, 0], ["As", "1c", 0.5, 0.5, 0], ["N", "1b", 0, 0, 0.5]]}}, "values": {"formation_energy_eV_per_atom": -0.821, "energy_above_hull_meV_per_atom": 61, "cohesive_energy_eV_per_atom": 4.02, "band_gap_eV": 0.0, "states_at_fermi_level_per_eV_per_atom": 0.63, "unenhanced_sommerfeld_coefficient_mJ_per_K2_per_mol_of_atoms": 1.48, "density_g_per_cm3": 5.03, "volume_Å3_per_atom": 21.34, "magnetic_order": "antiferromagnetic", "kind_of_order_is_decided_in_this_method": true, "net_moment_μB_per_formula_unit": 0.0, "dimensions_of_bonding": 3, "is_polar": false, "nearest_neighbours_Å": {"Co–N": 1.78, "Sr–N": 2.74, "Sr–As": 3.27}, "neighbours": {"Sr": "2 N at 2.74 Å (180° apart), 4 Co at 3.27 Å and 4 As at 3.27 Å [SrN₂As₄ octahedron, angles 66 to 114°]", "Co": "2 N at 1.78 Å (180° apart)", "As": "8 Sr at 3.27 Å", "N": "2 Co at 1.78 Å (180° apart) and 4 Sr at 2.74 Å"}, "shortest_distances_of_other_pairs_Å": {"Sr–Sr": 3.56, "Co–Co": 3.56}, "lowest_mixture_of_other_formulas": [{"formula": "Sr5As4", "space_group": "Cmce", "share_of_atoms": 0.45, "formation_energy_eV_per_atom": -1.346, "structure_is_by_analogy": true}, {"formula": "SrCoN", "space_group": "P4/mmm", "share_of_atoms": 0.3, "formation_energy_eV_per_atom": -0.595, "structure_is_from": "our own calculations"}, {"formula": "SrN2", "space_group": "I4/mmm", "share_of_atoms": 0.15, "formation_energy_eV_per_atom": -0.654, "structure_is_from": "the Materials Project"}, {"formula": "Co", "share_of_atoms": 0.1}], "energy_above_that_mixture_meV_per_atom": 61}, "notes_on_the_results": {"notes": ["Through its 4 As and 2 N, Sr shares faces with 4 Sr, edges with 4 Sr, and corners with 14 Sr (Sr–As/N–Sr 107 to 180°). That count leaves out Co.", "The formation energy is relative to fcc Sr (ferromagnetic in r²SCAN, unlike the real metal; the moments lower that metal by about 8 meV per Sr atom), ferromagnetic fcc Co (lower in r²SCAN than its usual form), black As (not its usual form) and N₂ molecules."]}, "run_times": {"relaxation_and_ground_state": ["The learned potential PET-OMat, first guess at the structure, which DFT may not use (5 atoms): 10 s on 4 vCPUs (AMD EPYC).", "r²SCAN single point, 13 runs: from 7 s (5 atoms, 300 k-points, light settings) to 23 s (10 atoms, 192 k-points, spin-polarised, light settings) on 4 vCPUs (AMD EPYC), summing to 2.8 min.", "r²SCAN single point, 5 runs (spin-polarised): from 11 s (10 atoms, 512 k-points) to 17 s (20 atoms, 100 k-points, light settings) on 16 vCPUs (AMD EPYC), summing to 70 s.", "r²SCAN relaxation, 3 runs (5 atoms, 350 k-points): from 16 s (7 steps) to 27 s (spin-polarised, 8 steps) on 4 vCPUs (AMD EPYC), summing to 62 s.", "r²SCAN relaxation, 4 runs (10 atoms, spin-polarised): from 10 s (192 k-points, 5 steps) to 17 s (8×8×8 k-mesh, 4 steps) on 16 vCPUs (AMD EPYC), summing to 57 s.", "r²SCAN single point with band energies (10 atoms, 512 k-points, bands at 123 k-points, spin-polarised): 19 s on 16 vCPUs (AMD EPYC).", "Together these used 55 vCPU-minutes."]}}